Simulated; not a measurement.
{"material": "amorphous ZrO₂", "defect": "B in place of Zr", "method": "These results are calculated by density functional theory, in the hybrid HSE06 unless a key names another functional. The film is modelled by 6 periodic cells, with no surface, which were chosen from 12 for a low energy and a wide gap. First the learned potential PET-MAD-S 1.6 quenched them from the melt at about 70 K/ps, with springs to keep hot anions from pairing. r²SCAN then aged each by keeping whichever of over 100 local disturbances lowered it, and r²SCAN+rVV10 relaxed it to zero stress. Plain r²SCAN then relaxed its atoms once more. Each site is a random Zr atom of a cell. The film only relaxes about the defect, and isn't melted or annealed with it, so an impurity that was there during growth may be bonded otherwise. Our plane-wave PAW DFT code relaxed each charge at fixed volume and spin, first in r²SCAN (500 eV) from distorted starts and from the neighbouring charges' structures, and then in HSE06 (450 eV) from the best of those, at Γ. Spin–orbit coupling and zero-point motion are left out. Charged cells have Kumagai and Oba's correction, and vertical levels that of Gake et al., both in our own code, with the film's dielectric constants from perturbation theory in r²SCAN, at Γ in one to three of its cells.", "known_error": "In our tests, mostly on vacancies, H and main-group guests in oxides and nitrides, a site's thermodynamic level in HSE06 moved by 0.05 eV in VASP at the same structures (root mean square), by 0.2 in a cell four times as large, and by 0.2 with 60% more starts, which moved a mean of six sites by 0.1. Most hardly moved, and a few by 1 eV or more. Those starts moved HSE06's vertical levels by 0.4 eV, and formation energies in both HSE06 and r²SCAN by 0.2, apart from two sites in Si₃N₄. Where we compared them, HSE06's gaps of such cells lay from about 1.5 eV under measured ones (SiO₂ and AlN) to about 1 over (Nb₂O₅), so whether a level near an edge is in a real film's gap isn't settled.", "check_against_measurements": "In HSE06, eleven vertical levels in amorphous oxides were 0.9 eV from measured absorption, photoemission and detrapping energies (root mean square), which misses our bar of 0.6, though an absorption also has the attraction that these leave out. The error in a change was 1.2 eV, against 2.1 for predicting none. HSE06's thermodynamic levels in two silicate glasses failed against redox potentials in melts: under 80% of pairs were in order, and changes were worse than predicting none. A melt compensates each charge and these cells don't, and the errors follow the defect's charge, by about 1 eV for each unit.", "definitions": "A level is the Fermi level at which two relaxed charges are equal in energy, whatever barrier lies between them. A vertical level keeps the atoms of its first charge, and has no attraction between electron and hole. Each method's edges are its own highest filled and lowest empty levels of the same cell with nothing added. They can be tail states, and they and the film's own traps can lie on the miscoordinated atoms that a fast quench leaves. U is the level at which a charge gains an electron less that at which it loses one. It is given only at sites where every carrier is on or beside the defect, and the spin on the B changes in both steps with no bond between anions made or broken, so its mean needn't be the difference of the mean levels. A carrier counts as spread if under about half of it lies in a sphere of 15 atoms' volume. So small a cell can't hold a shallow, hydrogen-like state. A state with no unpaired electron is spin-restricted. Each method has its own state of each charge, which is the lowest that it found, except that one with a spread carrier has to be 0.7 eV lower to count, and one with a carrier trapped elsewhere 0.5 eV. Charges that weren't tried can be lower, as the film itself can trap further carriers. A bond is any contact within 0.45 Å of the covalent radii's sum that no third atom bridges at over 80°. Formation energies have the Fermi level at the method's own valence edge, and exchange atoms with α-rhombohedral B and ω-Zr. They leave out what the glass itself gained, where undoing the defect shows a gain. If the B held all the change, its formal valence would be the charge plus 4. An atom's spin or share is that in its Voronoi cell.", "charges_tried": ["0", "−1"], "site": "6 of 6", "place_angstrom": [5.44, 4.09, 9.67], "bonds_of_the_Zr_that_was_there_in_r2scan": "O at 1.98, O at 2.03, O at 2.07, O at 2.16, O at 2.17, O at 2.27 Å", "the_host_cells_atoms_by_number_of_bonds_in_r2scan": {"O": {"2": 3, "3": 46, "4": 23}, "Zr": {"5": 1, "6": 15, "7": 19, "8": 1}}, "structure_before_relaxing_made_from_the_r2scan_host": {"lattice_angstrom": [[10.994, 0.081, 0.074], [0.081, 10.905, 0.126], [0.074, 0.126, 11.398]], "positions_angstrom": {"O1": [4.86, 6.27, 2.72], "O2": [1.33, 9.78, 9.16], "O3": [1.56, 4.63, 2.19], "O4": [8.63, 9.08, 5.44], "O5": [1.15, 8.59, 0.86], "O6": [3.17, 3.55, 7.18], "O7": [1.29, 1.63, 1.76], "O8": [3.25, 0.79, 4.55], "O9": [8.78, 1.88, 11.35], "O10": [1.94, 6.89, 8.3], "O11": [4.23, 0.2, 7.14], "O12": [4.74, 4.0, 4.58], "O13": [1.36, 8.25, 5.72], "O14": [10.68, 7.02, 3.38], "O15": [9.12, 9.49, 0.29], "O16": [6.85, 5.17, 5.95], "O17": [9.93, 2.84, 2.06], "O18": [4.96, 5.86, 8.53], "O19": [7.55, 9.6, 9.31], "O20": [2.74, 5.62, 5.71], "O21": [7.05, 10.8, 6.62], "O22": [7.15, 7.21, 10.56], "O23": [6.08, 8.7, 4.34], "O24": [2.41, 1.27, 8.63], "O25": [8.53, 10.79, 3.04], "O26": [8.61, 3.41, 7.22], "O27": [5.68, 0.13, 3.44], "O28": [7.58, 5.42, 1.07], "O29": [0.25, 1.06, 4.26], "O30": [7.29, 3.99, 10.38], "O31": [9.87, 10.48, 9.27], "O32": [3.7, 9.11, 5.3], "O33": [3.99, 8.4, 8.26], "O34": [10.1, 6.32, 1.08], "O35": [4.88, 6.81, 5.82], "O36": [9.74, 4.17, 11.08], "O37": [2.22, 6.03, 0.09], "O38": [5.79, 3.35, 7.77], "O39": [5.4, 1.76, 5.48], "O40": [8.26, 4.4, 3.23], "O41": [3.13, 10.69, 11.05], "O42": [10.56, 3.95, 4.82], "O43": [4.65, 7.76, 10.76], "O44": [3.84, 3.52, 2.21], "O45": [0.65, 4.57, 8.17], "O46": [1.56, 3.14, 10.99], "O47": [7.77, 1.54, 8.84], "O48": [0.28, 0.12, 0.01], "O49": [0.97, 2.34, 6.91], "O50": [8.19, 2.13, 5.07], "O51": [9.76, 0.25, 6.69], "O52": [10.43, 7.45, 10.1], "O53": [6.68, 10.76, 0.66], "O54": [9.17, 5.47, 8.89], "O55": [4.88, 5.27, 11.4], "O56": [10.93, 6.08, 6.26], "O57": [7.51, 7.74, 2.2], "O58": [3.2, 4.48, 9.71], "O59": [2.13, 3.36, 4.54], "O60": [9.99, 8.19, 7.39], "O61": [2.49, 6.91, 3.2], "O62": [8.65, 6.5, 4.8], "O63": [4.62, 2.54, 10.69], "O64": [10.85, 9.64, 4.29], "O65": [10.77, 2.22, 9.39], "O66": [2.59, 9.57, 2.97], "O67": [6.43, 2.47, 2.07], "O68": [5.2, 10.3, 9.78], "O69": [3.85, 0.82, 1.68], "O70": [1.78, 10.8, 6.7], "O71": [5.13, 8.7, 1.71], "O72": [6.96, 8.06, 7.41], "Zr73": [1.81, 3.17, 8.94], "Zr74": [4.86, 4.76, 6.45], "Zr75": [8.81, 6.31, 2.68], "Zr76": [0.59, 2.77, 3.28], "Zr77": [10.78, 2.15, 0.3], "Zr78": [8.27, 11.0, 10.63], "Zr79": [2.06, 10.68, 1.35], "Zr80": [8.59, 9.63, 7.56], "Zr81": [4.85, 0.69, 11.36], "Zr82": [5.99, 8.37, 9.26], "Zr83": [1.09, 4.3, 6.12], "Zr84": [8.92, 3.3, 9.26], "Zr85": [1.01, 6.73, 1.73], "Zr86": [5.31, 10.55, 5.5], "Zr87": [2.97, 1.64, 6.38], "Zr88": [1.74, 10.13, 4.79], "Zr89": [10.83, 6.56, 8.28], "Zr90": [9.38, 0.24, 4.6], "Zr91": [4.16, 8.17, 3.35], "Zr92": [8.58, 4.17, 5.24], "Zr93": [4.9, 2.08, 3.3], "Zr94": [6.91, 7.29, 5.61], "Zr95": [7.09, 1.93, 6.89], "Zr96": [8.93, 6.11, 10.81], "Zr97": [6.99, 9.75, 2.47], "Zr98": [0.28, 0.51, 7.99], "Zr99": [10.95, 9.33, 10.79], "Zr100": [10.35, 7.87, 5.25], "Zr101": [8.01, 3.36, 1.32], "Zr102": [3.33, 10.3, 8.94], "Zr103": [2.94, 4.11, 0.49], "Zr104": [3.01, 7.53, 6.56], "Zr105": [3.26, 4.99, 3.58], "Zr106": [3.37, 6.56, 9.74], "Zr107": [5.81, 6.78, 0.9], "B108": [5.44, 4.09, 9.67]}}, "gap_in_hse06_ev": 5.24, "gap_in_r2scan_ev": 4.07, "levels": [{"charges": "0/−1", "above_valence_edge_in_hse06_ev": 1.14, "below_conduction_edge_in_hse06_ev": 4.1, "above_valence_edge_in_r2scan_ev": 0.51, "notes_on_hse06": ["Here a carrier lies mainly on the film's atoms beyond the defect's first neighbours at charge 0, in a trap that the film has anyway or that the defect made."]}], "states_in_hse06": [{"charge": "0", "unpaired_electrons": 1, "carriers": "some trapped elsewhere in the film", "lowest_of_the_charges_tried_at_fermi_levels": "below 1.14 eV", "formation_energy_in_r2scan_ev": 5.32, "bonds_of_the_added_B": "O at 1.36, O at 1.38, O at 1.39 Å", "atoms_with_most_spin": [{"atom": "O50", "spin": 0.84, "from_the_added_atom_angstrom": 6.4, "bonds": "Zr at 2.17, Zr at 2.41, Zr at 2.44 Å"}], "other_minima": [{"uncorrected_energy_over_this_in_hse06_ev": 0.68, "unpaired_electrons": 1}, {"uncorrected_energy_over_this_in_hse06_ev": 1.0, "unpaired_electrons": 1, "carriers": "on or beside the defect"}], "unpaired_electrons_tried_in_either_method": [1], "starts": {"HSE06": 3, "r²SCAN": 9}, "largest_force_ev_per_angstrom": 0.038, "relaxed_positions_of_atoms_that_moved_over_0.15_angstrom": {"O1": [4.81, 6.19, 2.59], "O4": [8.77, 9.22, 5.44], "O10": [1.78, 7.02, 8.32], "O11": [4.2, 0.38, 7.07], "O12": [4.64, 3.87, 4.66], "O18": [4.31, 6.07, 7.84], "O20": [2.44, 5.61, 5.62], "O27": [5.55, 0.04, 3.32], "O29": [0.38, 0.94, 4.23], "O30": [7.03, 3.76, 10.66], "O35": [4.69, 6.72, 5.27], "O36": [9.56, 4.17, 11.17], "O38": [5.78, 3.16, 7.55], "O39": [5.84, 1.68, 5.18], "O40": [8.37, 4.49, 3.36], "O42": [10.55, 3.78, 4.79], "O43": [4.7, 7.51, 10.62], "O50": [8.36, 2.16, 5.11], "O55": [5.13, 4.97, 11.5], "O56": [10.41, 5.82, 6.27], "O62": [8.49, 6.68, 4.78], "O63": [4.84, 2.75, 10.91], "O64": [10.94, 9.54, 4.22], "Zr74": [4.86, 4.55, 6.58], "Zr84": [8.77, 3.28, 9.39], "Zr87": [2.78, 1.67, 6.31], "Zr90": [9.51, 0.12, 4.56], "Zr92": [8.74, 4.55, 5.43], "Zr94": [6.69, 7.23, 5.62], "Zr106": [3.26, 6.5, 9.59], "B108": [5.71, 3.83, 10.98]}}, {"charge": "−1", "unpaired_electrons": 0, "lowest_of_the_charges_tried_at_fermi_levels": "above 1.14 eV", "formation_energy_in_r2scan_ev": 5.83, "correction_included_in_hse06_ev": 0.29, "bonds_of_the_added_B": "O at 1.36, O at 1.38, O at 1.39 Å", "unpaired_electrons_tried_in_either_method": [0], "starts": {"HSE06": 1, "r²SCAN": 7}, "largest_force_ev_per_angstrom": 0.015, "relaxed_positions_of_atoms_that_moved_over_0.15_angstrom": {"O1": [4.83, 6.18, 2.58], "O4": [8.72, 9.21, 5.46], "O10": [1.82, 7.02, 8.32], "O11": [4.14, 0.31, 7.08], "O18": [4.36, 6.07, 7.85], "O20": [2.57, 5.6, 5.63], "O27": [5.57, 0.05, 3.34], "O30": [7.01, 3.73, 10.66], "O35": [4.76, 6.75, 5.29], "O36": [9.54, 4.17, 11.13], "O38": [5.79, 3.19, 7.52], "O39": [5.59, 1.67, 5.28], "O43": [4.71, 7.5, 10.62], "O55": [5.11, 4.96, 11.49], "O56": [10.74, 6.03, 6.28], "O62": [8.57, 6.64, 4.77], "O63": [4.81, 2.73, 10.91], "Zr74": [4.87, 4.57, 6.53], "Zr84": [8.75, 3.28, 9.35], "Zr87": [2.78, 1.66, 6.31], "Zr104": [3.12, 7.42, 6.54], "Zr106": [3.29, 6.48, 9.58], "B108": [5.69, 3.81, 10.98]}}]}